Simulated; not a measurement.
{"molecule": "PH2(NH2)", "what": "How aminophosphine ionises, takes up an electron and breaks into ions, in the gas", "formula": "H4NP", "ligands": {"NH2": "amido"}, "about": "Each species is calculated as one molecule in vacuum, in its lowest form found. Molecules are chosen to fill series, and some have never been made.", "series": ["The ions of MH2(NH2), in the gas", "The ions of P(NH2)X2, in the gas", "The ions of PH2X, in the gas", "The ions of PHₙ(NH2), in the gas", "The ions of PH₃₋ₙ(NH2)ₙ, in the gas", "Ions by the loss of H from MH2(NH2), in the gas", "Ions by the loss of X from P(NH2)X2, in the gas", "Ions by the loss of H from PH2X, in the gas", "Ions by the loss of NH2 from MH2(NH2), in the gas", "Ions by the loss of NH2 from P(NH2)X2, in the gas", "Ions by the loss of X from PH2X, in the gas", "Ions by the loss of NH2 from PHₙ(NH2), in the gas"], "method": {"program": "PySCF 2.15.1, with density fitting. Our own code converges most of its orbitals, by direct minimisation, moves the atoms, and does some of its sums in a faster order.", "structures": "Relaxed in ωB97X-D3(BJ) and def2-TZVP (def2-SVP on C and H past 12 atoms), with core potentials beyond Kr, and with diffuse s and p functions for an anion. Differences of its forces gave the harmonic vibrations. Hirshfeld's charges and spins rest on spherical, spin-restricted Hartree–Fock atoms in their ground configurations, with fractional fillings.", "search": "A neutral's shapes, conformers and spins were searched with the learned potential OrbMol-v2, and then with DFT. Each ion was relaxed in its likely spins, first in def2-SVP, from the neutral's structure, from forms that the potential proposed and, with up to 8 atoms, from stretched and bent ones. It's the lowest form that any start reached, even if its bonds changed. Other isomers weren't searched for, and may lie lower.", "energies": "Differences of single points on those structures, with all electrons and scalar relativity (X2C), in x2c-TZVPPall with diffuse s, p and d functions (on H, x2c-TZVPall with a diffuse s). Each electronic state is the lowest found in ωB97X-D3(BJ), and the other methods start from it. Open shells are unrestricted, and so is a singlet where that was found to lower it. The main method is ωB97M-V, whose VV10 term is added after convergence, and B2GP-PLYP is a double hybrid. Each species has the spin that is lowest in ωB97M-V, unless all three other functionals put another lower. PBE0, and r²SCAN more so, tend to spread a hole or an extra electron too widely, which makes such ions too stable. An anion counts only if it holds its electron, in ωB97M-V and at its own structure, since the energy of one that doesn't depends on the basis.", "CCSD(T)": "On BHandHLYP's determinant of the same state, in x2c-QZVPPall with diffuse s to f functions (on H, x2c-TZVPPall with diffuse s and p). The empty orbitals are cut to the natural ones with fillings over about 10⁻⁴, and MP2 adds the rest. The valence is correlated, with the outer core of groups 1 to 12 and the filled d shell of groups 13 and 14. It isn't extrapolated to a complete basis.", "shared_terms": "Every method's value includes the same spin–orbit shift, from two-component X2C with Boettger's screening, in a split-valence basis, with 30% exact and 70% non-collinear Slater exchange, whose spin part is scaled where a transition metal's spin would otherwise change. In tests that scaling itself lowered a state by up to 0.14 eV (2% of an ionisation energy), and which states had it isn't recorded. The shift can also miss much of a degenerate level's lowering, which matters most in small radicals of heavy metals. Adiabatic values and thresholds are for 0 K, with the same unscaled zero-point energies. Vertical ones have none. An affinity is positive where the anion lies below the neutral.", "neutrals_whose_search_was_refined_in_PBE0-D3(BJ)_in_dft": ["PH2(NH2)", "PH2", "NH2"]}, "checks_against_measurements": ["On 58 measured vertical ionisation energies of main-group molecules (all closed-shell, and mostly halides, hydrides and organics), ωB97M-V is off by a mean of 0.14 eV (1.3%), which passes the limit of 3% that was set beforehand, as do its trends. It had no case like this one, so this counts as unchecked.", "On 34 measured adiabatic ionisation energies of main-group molecules (mostly small hydrides, halides and alkyls, and none of Ga, In, Sn or Zn), ωB97M-V is off by a mean of 0.16 eV (1.6%), which passes the limit of 3% that was set beforehand, as do its trends. It had no case like this one, so this counts as unchecked.", "On 16 measured thresholds of dissociative ionisation (of halomethanes, three hydrides and three carbonyls), ωB97M-V is off by a mean of 0.25 eV (2.1%), which passes the limit of 3% that was set beforehand, as do its trends. It had no case like this one, so this counts as unchecked.", "Vertical affinities and the other thresholds have no check of their own."], "check_of_the_search": "120 of these molecules, of up to 25 atoms, were drawn at random and calculated again from other starts, with twice the search. Of 63 main-group ones, 59 kept their ionisation energies and adiabatic affinity within 0.05 eV (about 0.5% of an ionisation energy), and in 1 a value changed by over 0.2 eV or only one search found the ion. Of 57 with a transition metal, 54 kept their ionisation energies and adiabatic affinity within 0.05 eV (about 0.5% of an ionisation energy), and in none a value changed by over 0.2 eV or only one search found the ion.", "check_in_a_second_code": "Psi4 1.11 repeated ωB97M-V's single points for 56 small molecules drawn at random, from its own first guess and with no search for the electronic state. Of 99 adiabatic ionisation energies and affinities, 88 agree within 0.02 eV (about 0.2% of an ionisation energy, or 1% of an affinity), and 9 differ by over 0.1 eV. In 8 of those Psi4's total energies are the higher, as they would be if it stopped in a higher state. The median difference is 0.3 meV. ", "doubts": ["Some of these results are doubtful; see the notes after them."], "ionisation": {"vertical_ionisation_energy": {"eV": {"ωB97M-V": 9.86, "PBE0-D3(BJ)": 9.73, "r²SCAN-D4": 9.65, "B2GP-PLYP-D3(BJ)": 9.77, "CCSD(T)": 9.89}, "agreement": "They agree on its sign, and span 0.24 eV (2% of ωB97M-V's).", "of_which_eV": {"spin–orbit": 0.0}}, "adiabatic_ionisation_energy": {"eV": {"ωB97M-V": 8.53, "PBE0-D3(BJ)": 8.38, "r²SCAN-D4": 8.3, "B2GP-PLYP-D3(BJ)": 8.42, "CCSD(T)": 8.56}, "agreement": "They agree on its sign, and span 0.26 eV (3% of ωB97M-V's).", "of_which_eV": {"zero-point": -0.01, "spin–orbit": 0.0}}, "the_ion's_relaxation_from_the_neutral's_structure_in_ωB97M-V_eV": -1.32, "the_orbital_that_is_emptied_in_ωB97M-V": {"percent_on": {"P 3p": 68, "P 3s": 15, "H 1s": 11, "N 2p": 4}, "rms_radius_Å": 1.4, "without_that_electron_it_is_a": "doublet"}}, "attachment": {"notes": ["At the neutral's structure, PH2(NH2)⁻ isn't bound in these calculations, so no vertical affinity is given.", "No form of PH2(NH2)⁻ was found that holds its electron and lies less than 1 eV above PH2(NH2), in ωB97X-D3(BJ) and without zero-point energy."]}, "breaking": {"a_threshold_is": "The least energy that an electron has to bring, for two parts at rest in their lowest forms. An ion can appear later than that, since no barrier or rate of breaking is calculated, and attachment happens only at the molecule's resonances, which aren't calculated either. A negative threshold means that the step gives out energy. To break a bond into neutrals or an ion pair, an electron usually has to excite the molecule first, which can take several eV more than the energy given. Only the breaks that are listed were calculated, and another, such as one within a ligand or the loss of H2 or HX, may need less.", "breaks": [{"parts": [{"species": "PH(NH2)", "name": "amidohydridophosphorus", "spins": {"PH(NH2)": "doublet", "PH(NH2)⁺": "singlet", "PH(NH2)⁻": "singlet"}, "in_ωB97M-V_eV": {"adiabatic ionisation energy": 7.29, "adiabatic electron affinity": 0.55}}, {"species": "H", "name": "hydrogen atom", "spins": {"H": "doublet", "H⁺": "singlet", "H⁻": "singlet"}, "in_ωB97M-V_eV": {"adiabatic ionisation energy": 13.45, "adiabatic electron affinity": 0.76}}], "thresholds": [{"bond dissociation energy at 0 K": "PH2(NH2) → PH(NH2) + H", "eV": {"ωB97M-V": 3.18, "PBE0-D3(BJ)": 3.04, "r²SCAN-D4": 3.02, "B2GP-PLYP-D3(BJ)": 3.08, "CCSD(T)": 3.18}, "agreement": "They agree on its sign, and span 0.16 eV (5% of ωB97M-V's).", "of_which_eV": {"zero-point": -0.3, "spin–orbit": 0.0}}, {"dissociative ionisation": "e⁻ + PH2(NH2) → PH(NH2)⁺ + H + 2 e⁻", "eV": {"ωB97M-V": 10.47, "PBE0-D3(BJ)": 10.55, "r²SCAN-D4": 10.59, "B2GP-PLYP-D3(BJ)": 10.44, "CCSD(T)": 10.52}, "agreement": "They agree on its sign, and span 0.15 eV (1% of ωB97M-V's).", "of_which_eV": {"zero-point": -0.22, "spin–orbit": 0.0}, "dissociation_energy_of_PH2(NH2)⁺_into_these_in_ωB97M-V_eV": 1.94}, {"dissociative ionisation": "e⁻ + PH2(NH2) → PH(NH2) + H⁺ + 2 e⁻", "eV": {"ωB97M-V": 16.63, "PBE0-D3(BJ)": 16.67, "r²SCAN-D4": 16.63, "B2GP-PLYP-D3(BJ)": 16.66, "CCSD(T)": 16.78}, "agreement": "They agree on its sign, and span 0.15 eV (1% of ωB97M-V's).", "of_which_eV": {"zero-point": -0.3, "spin–orbit": 0.0}, "dissociation_energy_of_PH2(NH2)⁺_into_these_in_ωB97M-V_eV": 8.1}, {"dissociative attachment": "e⁻ + PH2(NH2) → PH(NH2)⁻ + H", "eV": {"ωB97M-V": 2.63, "PBE0-D3(BJ)": 2.59, "r²SCAN-D4": 2.6, "B2GP-PLYP-D3(BJ)": 2.63, "CCSD(T)": 2.6}, "agreement": "They agree on its sign, and span 0.04 eV (2% of ωB97M-V's).", "of_which_eV": {"zero-point": -0.3, "spin–orbit": 0.0}}, {"dissociative attachment": "e⁻ + PH2(NH2) → PH(NH2) + H⁻", "eV": {"ωB97M-V": 2.42, "PBE0-D3(BJ)": 2.45, "r²SCAN-D4": 2.34, "B2GP-PLYP-D3(BJ)": 2.57, "CCSD(T)": 2.46}, "agreement": "They agree on its sign, and span 0.23 eV (10% of ωB97M-V's).", "of_which_eV": {"zero-point": -0.3, "spin–orbit": 0.0}}, {"ion pair": "e⁻ + PH2(NH2) → PH(NH2)⁺ + H⁻ + e⁻", "eV": {"ωB97M-V": 9.71, "PBE0-D3(BJ)": 9.97, "r²SCAN-D4": 9.91, "B2GP-PLYP-D3(BJ)": 9.93, "CCSD(T)": 9.8}, "agreement": "They agree on its sign, and span 0.26 eV (3% of ωB97M-V's).", "of_which_eV": {"zero-point": -0.22, "spin–orbit": 0.0}}]}, {"parts": [{"species": "PH2", "name": "phosphorus dihydride", "spins": {"PH2": "doublet", "PH2⁺": "singlet", "PH2⁻": "singlet"}, "in_ωB97M-V_eV": {"adiabatic ionisation energy": 9.68, "adiabatic electron affinity": 1.23}}, {"species": "NH2", "name": "amino radical", "spins": {"NH2": "doublet", "NH2⁺": "triplet", "NH2⁻": "singlet"}, "in_ωB97M-V_eV": {"adiabatic ionisation energy": 11.11, "adiabatic electron affinity": 0.67}}], "thresholds": [{"bond dissociation energy at 0 K": "PH2(NH2) → PH2 + NH2", "eV": {"ωB97M-V": 3.27, "PBE0-D3(BJ)": 3.13, "r²SCAN-D4": 2.95, "B2GP-PLYP-D3(BJ)": 3.13, "CCSD(T)": 3.16}, "agreement": "They agree on its sign, and span 0.32 eV (10% of ωB97M-V's).", "of_which_eV": {"zero-point": -0.31, "spin–orbit": 0.0}}, {"dissociative ionisation": "e⁻ + PH2(NH2) → PH2⁺ + NH2 + 2 e⁻", "eV": {"ωB97M-V": 12.95, "PBE0-D3(BJ)": 13.12, "r²SCAN-D4": 13.11, "B2GP-PLYP-D3(BJ)": 12.93, "CCSD(T)": 12.95}, "agreement": "They agree on its sign, and span 0.19 eV (1% of ωB97M-V's).", "of_which_eV": {"zero-point": -0.31, "spin–orbit": 0.0}, "dissociation_energy_of_PH2(NH2)⁺_into_these_in_ωB97M-V_eV": 4.42}, {"dissociative ionisation": "e⁻ + PH2(NH2) → PH2 + NH2⁺ + 2 e⁻", "eV": {"ωB97M-V": 14.37, "PBE0-D3(BJ)": 14.22, "r²SCAN-D4": 14.04, "B2GP-PLYP-D3(BJ)": 14.21, "CCSD(T)": 14.29}, "agreement": "They agree on its sign, and span 0.33 eV (2% of ωB97M-V's).", "of_which_eV": {"zero-point": -0.37, "spin–orbit": 0.0}, "dissociation_energy_of_PH2(NH2)⁺_into_these_in_ωB97M-V_eV": 5.84}, {"dissociative attachment": "e⁻ + PH2(NH2) → PH2⁻ + NH2", "eV": {"ωB97M-V": 2.04, "PBE0-D3(BJ)": 1.98, "r²SCAN-D4": 1.83, "B2GP-PLYP-D3(BJ)": 2.02, "CCSD(T)": 1.95}, "agreement": "They agree on its sign, and span 0.21 eV (10% of ωB97M-V's).", "of_which_eV": {"zero-point": -0.33, "spin–orbit": 0.0}}, {"dissociative attachment": "e⁻ + PH2(NH2) → PH2 + NH2⁻", "eV": {"ωB97M-V": 2.6, "PBE0-D3(BJ)": 2.59, "r²SCAN-D4": 2.42, "B2GP-PLYP-D3(BJ)": 2.49, "CCSD(T)": 2.44}, "agreement": "They agree on its sign, and span 0.18 eV (7% of ωB97M-V's).", "of_which_eV": {"zero-point": -0.32, "spin–orbit": 0.0}}, {"ion pair": "e⁻ + PH2(NH2) → PH2⁺ + NH2⁻ + e⁻", "eV": {"ωB97M-V": 12.28, "PBE0-D3(BJ)": 12.58, "r²SCAN-D4": 12.58, "B2GP-PLYP-D3(BJ)": 12.28, "CCSD(T)": 12.23}, "agreement": "They agree on its sign, and span 0.35 eV (3% of ωB97M-V's).", "of_which_eV": {"zero-point": -0.32, "spin–orbit": 0.0}}]}], "notes": ["In ωB97M-V the lowest dissociative ionisation here is e⁻ + PH2(NH2) → PH(NH2)⁺ + H + 2 e⁻, at 10.47 eV. It's the lowest in the other methods too.", "In ωB97M-V the lowest dissociative attachment here is e⁻ + PH2(NH2) → PH2⁻ + NH2, at 2.04 eV. It's the lowest in the other methods too."]}, "structures": [{"species": "PH2(NH2)", "spin": "singlet", "in_ωB97X-D3(BJ)": {"parts": [{"part": "P", "count": 1, "Hirshfeld_charge_e": 0.08}, {"part": "H", "count": 2, "distances_Å": {"P–H": 1.424}, "Hirshfeld_charge_e": -0.03}, {"part": "NH2", "count": 1, "distances_Å": {"P–N": 1.704}, "Hirshfeld_charge_e": -0.04}], "angles_degrees": {"H–P–H": [93], "H–P–N": [99, 103]}, "zero_point_energy_eV": 1.206, "harmonic_wavenumbers_cm⁻¹": "353 469 832 864 935 1083 1181 1620 2376 2433 3605 3702", "atoms_Å": "P 0.000 0.000 0.000; H 1.186 -0.260 -0.744; H -0.535 0.841 -1.006; N 0.489 1.190 1.118; H 0.602 0.859 2.062; H 1.198 1.860 0.865"}}, {"species": "PH2(NH2)⁺", "spin": "doublet", "⟨S²⟩_in_ωB97M-V": 0.75, "starts_relaxed": {"by the learned potential": 22, "by DFT": 7}, "in_ωB97X-D3(BJ)": {"parts": [{"part": "P", "count": 1, "Hirshfeld_charge_e": 0.52, "Hirshfeld_spin": 0.58}, {"part": "H", "count": 2, "distances_Å": {"P–H": 1.405}, "Hirshfeld_charge_e": 0.1, "Hirshfeld_spin": 0.05}, {"part": "NH2", "count": 1, "distances_Å": {"P–N": 1.632}, "Hirshfeld_charge_e": 0.29, "Hirshfeld_spin": 0.32}], "angles_degrees": {"H–P–H": [109], "H–P–N": [107]}, "zero_point_energy_eV": 1.199, "harmonic_wavenumbers_cm⁻¹": "395 579 749 762 977 1030 1057 1599 2485 2536 3536 3634", "atoms_Å": "P 0.000 0.000 0.000; H 0.925 0.069 -1.056; H -1.270 0.383 -0.466; N 0.454 1.128 1.088; H -0.202 1.493 1.771; H 1.431 1.260 1.329"}}], "notes_on_the_results": {"doubts": ["PH(NH2) keeps 1 imaginary mode, of up to 79i cm⁻¹, which pushing the atoms that way didn't remove."]}, "run_times": ["ωB97X-D3(BJ) relaxations of a neutral species, with its vibrations, and its single points in four functionals and with spin–orbit coupling, and its ions at that structure, its Hartree–Fock orbitals and its dipole in small fields, in PySCF, 5 runs (1 to 6 atoms): 6 to 135 s each on 4 vCPUs (AMD EPYC).", "CCSD(T) in a quadruple-zeta basis, in PySCF, 14 runs (1 to 6 atoms): 4 to 35 s each on 4 vCPUs (AMD EPYC, Intel Xeon).", "search over the ions' shapes, conformers and spins, with the learned potential OrbMol-v2, 4 runs (3 to 6 atoms): 16 to 26 s each on 4 vCPUs (AMD EPYC, Intel Xeon).", "ωB97X-D3(BJ) relaxations of a cation, with its vibrations, and its single points in four functionals and with spin–orbit coupling, in PySCF, 5 runs (1 to 6 atoms): 4 to 97 s each on 4 vCPUs (AMD EPYC).", "ωB97X-D3(BJ) relaxations of an anion, in PySCF (6 atoms): 215 s on 4 vCPUs (AMD EPYC).", "search over shapes, conformers and spins, with the learned potential OrbMol-v2 (5 atoms): 13 s on 4 vCPUs (AMD EPYC).", "ωB97X-D3(BJ) relaxations of an anion, with its vibrations, and its single points in four functionals and with spin–orbit coupling, in PySCF, 4 runs (1 to 5 atoms): 4 to 98 s each on 4 vCPUs (AMD EPYC, Intel Xeon)."]}